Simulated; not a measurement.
{"formula": "Co2SbBr8", "space_group": "C2/m", "property": "magnetic ground state among collinear orders", "method": {"name": "r²SCAN+U+rVV10 (U = 2.3 eV on Co)", "program": "dft", "known_error": "On oxides and halides with a U in our tests, it told rightly whether a magnet has a net moment or is an antiferromagnet in 158 of 184, missed measured ordered moments by 0.3 μB on average, and gave an order to 10 of 11 that really have none. Its competing phases and elements may have used any of our builds. Put on one zero, their energies agreed within 0.13 meV per atom in nine of ten, but about one magnetic run in fifty ended in another state."}, "notes": ["The moments are spins alone, and a site's is that within a sphere whose radius is about 0.4 of its atom's shortest bond.", "A label such as Br3 counts that element's sites, in the structure's order.", "The values with spin–orbit coupling rest on a further run, with no atom moved and the spins started along c. All the others leave it out.", "In our tests on five chlorides and bromides, the gap in r²SCAN with a U was up to 1.5 eV too narrow."], "caution": "Some of these results are doubtful; see the notes after them.", "structure": {"cell": {"a": 13.662, "b": 7.642, "c": 6.451, "beta": 90.64}, "sites": [["Co", "4i", 0.1719, 0, 0.5883], ["Sb", "2a", 0, 0, 0], ["Br", "4i", 0.1753, 0, 0.2126], ["Br", "4i", 0.3368, 0, 0.6804], ["Br", "8j", 0.0787, 0.242, 0.7408]], "relaxed_in": "r²SCAN+U+rVV10 (U = 2.3 eV on Co)", "starting_structure": "a calculated one from the Alexandria database"}, "values": {"magnetic_order": "antiferromagnetic", "kind_of_order_is_decided_in_this_method": true, "net_moment_μB_per_formula_unit": 0.0, "site_moments_μB": {"Co": [2.57, -2.57], "Sb": [0.1, -0.1], "Br3": [0.12, -0.12]}, "with_spin_orbit": {"sizes_of_spin_moments_μB": {"Co": 2.56}}, "without_it_on_the_same_k_points": {"sizes_of_spin_moments_μB": {"Co": 2.57}}, "list_of_orders": [{"order": "the ground state's order (spins opposed in all of the Co–Co pairs at 4.51 Å, all at 4.82 Å and all at 6.45 Å)", "energy_meV_per_magnetic_atom": -24}, {"order": "spins opposed in half of the Co–Co pairs at 4.51 Å, all at 4.82 Å and all at 6.45 Å", "energy_meV_per_magnetic_atom": -21}, {"order": "spins opposed in none of the Co–Co pairs at 4.51 Å, all at 4.82 Å and all at 6.45 Å", "energy_meV_per_magnetic_atom": -19.3}, {"order": "spins opposed in all of the Co–Co pairs at 4.51 Å, none at 4.82 Å and none at 6.45 Å", "energy_meV_per_magnetic_atom": -3.8}, {"order": "parallel spins", "energy_meV_per_magnetic_atom": 0}]}, "ground_state": {"method": "r²SCAN+U+rVV10", "program": "dft", "energy_above_hull_meV_per_atom": 95}, "notes_on_the_results": {"notes": ["By their coarse meshes of k-points, the list's energies can be several meV off.", "The crystal's relaxation moved far from the starting structure.", "Spins are opposed in all of the Co–Co pairs at 4.53 Å and in all at 4.82 Å. The spins form (001) layers 1.1 to 5.3 Å apart, two up and two down.", "This is the lowest state found from 18 collinear starts. The list's distances and energies, per Co, are from rougher runs with fewer k-points, on the structure relaxed from parallel spins. With the two compared states relaxed and with the full k-points, this state lies 24 meV per Co below parallel spins. The list leaves out further states, from −2.4 up.", "The electrons with a U may settle in several states, and this is the lowest that a search found in this cell."]}}